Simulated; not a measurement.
{"formula": "TaW", "space_group": "P4/nmm", "property": "relaxed structure and formation energy", "method": {"name": "r²SCAN", "program": "dft", "known_error": "On alloys and other crystals with few anions or none in our tests, it missed measured formation enthalpies by 0.05 eV per atom and volumes by 1.5% on average. Its competing phases and elements may have used one too. Put on one zero, their energies agreed within 0.13 meV per atom in nine of ten, but about one magnetic run in fifty ended in another state."}, "notes": ["A learned potential took the relaxation's first steps, and DFT finished it. No distortion of lower symmetry was looked for, except any that an order of spins or orbitals brings, so the crystal may be unstable against one.", "The values with spin–orbit coupling rest on a further run, with no atom moved. All the others leave it out.", "The hull is built from a list of measured and predicted phases of these elements, in the same method. Most of those were relaxed by a learned potential and then loosely by DFT, which in a few left the potential's cell as it was.", "In our tests the cohesive energies of 22 transition metals missed by 0.4 eV per atom on average, and a compound carries its elements' errors in proportion.", "The states at the Fermi level are averaged over about 0.1 eV.", "The formation energy is relative to bcc Ta and bcc W."], "caution": "Some of these results are doubtful; see the notes after them.", "structure": {"origin_choice": 2, "cell": {"a": 3.208, "c": 6.541}, "sites": [["Ta", "2c", 0.25, 0.25, 0.1316], ["W", "2c", 0.25, 0.25, 0.6177]], "relaxed_in": "r²SCAN", "before_relaxation": {"source": "a calculated one from the Alexandria database", "space_group": "P4/nmm", "origin_choice": 2, "cell": {"a": 3.222, "c": 6.563}, "sites": [["Ta", "2c", 0.25, 0.25, 0.1307], ["W", "2c", 0.25, 0.25, 0.6188]]}}, "values": {"formation_energy_eV_per_atom": -0.083, "energy_above_hull_meV_per_atom": 24, "cohesive_energy_eV_per_atom": 8.04, "band_gap_eV": 0.0, "states_at_fermi_level_per_eV_per_atom": 0.6, "unenhanced_sommerfeld_coefficient_mJ_per_K2_per_mol_of_atoms": 1.41, "density_g_per_cm3": 17.99, "volume_Å3_per_atom": 16.83, "magnetic_order": "none", "formation_energy_with_spin_orbit_eV_per_atom": -0.078, "band_gap_with_spin_orbit_eV": 0.0, "states_at_fermi_level_with_spin_orbit_per_eV_per_atom": 0.66, "dimensions_of_bonding": 3, "is_polar": false, "nearest_neighbours_Å": {"W–W": 2.74, "Ta–W": 2.8}, "neighbours": {"Ta": "6 W (4 at 2.80, 1 at 3.18 and 1 at 3.36 Å) and 8 Ta (4 at 2.85 and 4 at 3.21 Å)", "W": "8 W (4 at 2.74 and 4 at 3.21 Å) and 6 Ta (4 at 2.80, 1 at 3.18 and 1 at 3.36 Å)"}, "lowest_mixture_of_other_formulas": [{"formula": "Ta4W5", "space_group": "P-3m1", "share_of_atoms": 0.75, "formation_energy_eV_per_atom": -0.113, "structure_is_by_analogy": true}, {"formula": "Ta2W", "space_group": "I4/mmm", "share_of_atoms": 0.25, "formation_energy_eV_per_atom": -0.079, "structure_is_from": "Alexandria"}], "energy_above_that_mixture_meV_per_atom": 22}, "notes_on_the_results": {"notes": ["The crystal lies 24 meV per atom above another structure of this formula, one from OQMD in space group Imma. That structure has a formation energy of −0.107 eV per atom and 16.8 Å³ per atom, and is listed with 4 atoms in its primitive cell. On its own mesh of k-points, that structure's gap is zero in r²SCAN.", "No lower state came from starting with parallel spins."]}, "run_times": {"relaxation_and_ground_state": ["The learned potential PET-MAD, first guess at the structure, which DFT may not use (4 atoms): 11 s on 4 vCPUs (Intel Xeon).", "r²SCAN single point, 4 runs (4 atoms): from 4 s (128 k-points, spin-polarised) to 7 s (486 k-points, spin-polarised, light settings) on 4 vCPUs (AMD EPYC), summing to 22 s.", "r²SCAN relaxation (4 atoms, 512 k-points, 6 steps): 9 s on 4 vCPUs (AMD EPYC).", "r²SCAN relaxation (4 atoms, 3,150 k-points, 5 steps): 9 s on 16 vCPUs (AMD EPYC).", "r²SCAN single point with band energies (4 atoms, 648 k-points, bands at 277 k-points): 5 s on 4 vCPUs (AMD EPYC).", "r²SCAN single point with density of states (4 atoms, 1,944 k-points): 12 s on 4 vCPUs (AMD EPYC).", "r²SCAN+SOC single point with density of states (4 atoms, 1,944 k-points): 14 s on 16 vCPUs (AMD EPYC).", "Together these used 10 vCPU-minutes."]}}